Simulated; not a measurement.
{"formula": "BaCu2Ga2", "space_group": "I4/mmm", "property": "relaxed structure and formation energy", "method": {"name": "r²SCAN", "program": "dft", "known_error": "On alloys and other crystals with few anions or none in our tests, it missed measured formation enthalpies by 0.05 eV per atom and volumes by 1.5% on average. Its competing phases and elements may have used any of our builds. Put on one zero, their energies agreed within 0.13 meV per atom in nine of ten, but about one magnetic run in fifty ended in another state."}, "notes": ["A learned potential took the relaxation's first steps, and DFT finished it. No distortion of lower symmetry was looked for, except any that an order of spins or orbitals brings, so the crystal may be unstable against one.", "The hull is built from a list of measured and predicted phases of these elements, in the same method. Most of those were relaxed by a learned potential and then loosely by DFT, which in a few left the potential's cell as it was.", "In our tests the cohesive energies of 22 transition metals missed by 0.4 eV per atom on average, and a compound carries its elements' errors in proportion.", "The states at the Fermi level are averaged over about 0.1 eV.", "The formation energy is relative to bcc Ba, fcc Cu and α-Ga."], "values": {"formation_energy_eV_per_atom": -0.271, "energy_above_hull_meV_per_atom": 76, "cohesive_energy_eV_per_atom": 3.37, "band_gap_eV": 0.0, "states_at_fermi_level_per_eV_per_atom": 0.41, "unenhanced_sommerfeld_coefficient_mJ_per_K2_per_mol_of_atoms": 0.97, "density_g_per_cm3": 6.21, "volume_Å3_per_atom": 21.59, "magnetic_order": "none", "dimensions_of_bonding": 3, "is_polar": false, "nearest_neighbours_Å": {"Cu–Ga": 2.42, "Ba–Cu": 3.56}, "neighbours": {"Ba": "8 Cu at 3.56 Å and 8 Ga at 3.57 Å", "Cu": "4 Ga at 2.42 Å, 4 Cu at 3.10 Å and 4 Ba at 3.56 Å", "Ga": "4 Cu at 2.42 Å, 1 Ga at 3.54 Å and 4 Ba at 3.57 Å"}, "lowest_mixture_of_other_formulas": [{"formula": "BaGa2", "space_group": "P6/mmm", "share_of_atoms": 0.6, "formation_energy_eV_per_atom": -0.577, "structure_is_from": "the Materials Project"}, {"formula": "Cu", "share_of_atoms": 0.4}], "energy_above_that_mixture_meV_per_atom": 76}, "structure": {"cell": {"a": 4.386, "c": 11.221}, "sites": [["Ba", "2a", 0, 0, 0], ["Cu", "4d", 0, 0.5, 0.25], ["Ga", "4e", 0, 0, 0.3422]], "relaxed_in": "r²SCAN", "before_relaxation": {"source": "a calculated one from the Open Quantum Materials Database", "space_group": "I4/mmm", "cell": {"a": 4.458, "c": 10.806}, "sites": [["Ba", "2a", 0, 0, 0], ["Cu", "4d", 0, 0.5, 0.25], ["Ga", "4e", 0, 0, 0.3515]]}}, "notes_on_the_results": {"notes": ["Another structure of this formula, one from Alexandria in space group C2/c, lies 39 meV per atom below the crystal. That structure has a formation energy of −0.310 eV per atom and 21.7 Å³ per atom, and is listed with 10 atoms in its primitive cell. On its own mesh of k-points, that structure's gap is zero in r²SCAN.", "No lower state came from starting with parallel spins."]}, "run_times": {"relaxation_and_ground_state": ["The learned potential PET-MAD, first guess at the structure, which DFT may not use (5 atoms): 14 s on 4 vCPUs (Intel Xeon).", "r²SCAN single point, 5 runs (5 atoms): from 7 s (288 k-points, light settings) to 13 s (864 k-points) on 4 vCPUs (AMD EPYC), summing to 50 s.", "r²SCAN relaxation (5 atoms, 400 k-points, 5 steps): 14 s on 4 vCPUs (AMD EPYC).", "r²SCAN single point with band energies (5 atoms, 400 k-points, bands at 184 k-points): 19 s on 4 vCPUs (AMD EPYC).", "Together these used 6.5 vCPU-minutes."]}}